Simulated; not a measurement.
{"formula": "LiIn(CN2)2", "space_group": "Pbcn", "property": "relaxed structure and formation energy", "method": {"name": "r²SCAN", "program": "dft", "known_error": "On compounds other than oxides and halides in our tests, it missed measured formation enthalpies by 0.06 eV per atom and volumes by 1.6% on average. Its competing phases and elements may have used any of our builds. Put on one zero, their energies agreed within 0.13 meV per atom in nine of ten, but about one magnetic run in fifty ended in another state."}, "notes": ["A learned potential took the relaxation's first steps, and DFT finished it. No distortion of lower symmetry was looked for, except any that an order of spins or orbitals brings, so the crystal may be unstable against one.", "The hull is built from a list of measured and predicted phases of these elements, in the same method. Most of those were relaxed by a learned potential and then loosely by DFT, which in a few left the potential's cell as it was.", "A label such as N1 counts that element's sites, in the structure's order.", "Our list of phases has no other structure of this formula, so none was compared.", "The gap in r²SCAN is typically 20 to 30% too narrow, by our tests."], "values": {"formation_energy_eV_per_atom": -0.292, "energy_above_hull_meV_per_atom": 0, "cohesive_energy_eV_per_atom": 5.09, "band_gap_eV": 3.46, "gap_is_direct": true, "least_direct_gap_eV": 3.46, "density_g_per_cm3": 3.54, "volume_Å3_per_atom": 11.85, "magnetic_order": "none", "dimensions_of_bonding": 3, "is_polar": false, "nearest_neighbours_Å": {"C–N": 1.21, "In–N": 2.21, "Li–N": 2.23}, "neighbours": {"Li": "6 N (2 at 2.23, 2 at 2.33 and 2 at 2.41 Å) [LiN₆ octahedron, angles 80 to 98°]", "In": "6 N (2 at 2.21, 2 at 2.23 and 2 at 2.26 Å) [InN₆ octahedron, angles 80 to 97°]", "C": "2 N at 1.21 and 1.24 Å (179° apart)", "N1": "1 C at 1.21 Å, 1 In at 2.21 Å and 2 Li at 2.23 and 2.33 Å", "N2": "1 C at 1.24 Å, 2 In at 2.23 and 2.26 Å and 1 Li at 2.41 Å"}, "shortest_distances_of_other_pairs_Å": {"Li–In": 3.25, "Li–Li": 3.31, "In–In": 3.44}, "lowest_mixture_of_other_formulas": [{"formula": "In2(CN2)3", "space_group": "R-3c", "share_of_atoms": 0.688, "formation_energy_eV_per_atom": -0.044, "structure_is_from": "the Materials Project"}, {"formula": "Li2CN2", "space_group": "I4/mmm", "share_of_atoms": 0.312, "formation_energy_eV_per_atom": -0.765, "structure_is_from": "the Materials Project"}], "energy_above_that_mixture_meV_per_atom": -23}, "structure": {"cell": {"a": 9.567, "b": 6.756, "c": 5.866}, "sites": [["Li", "4c", 0, 0.1135, 0.25], ["In", "4c", 0, 0.6326, 0.25], ["C", "8d", 0.2505, 0.122, 0.5833], ["N", "8d", 0.1241, 0.1286, 0.5905], ["N", "8d", 0.1204, 0.3879, 0.075]], "relaxed_in": "r²SCAN", "before_relaxation": {"source": "a calculated one from the Materials Project", "space_group": "Pbcn", "cell": {"a": 9.569, "b": 6.955, "c": 5.985}, "sites": [["Li", "4c", 0, 0.1141, 0.25], ["In", "4c", 0, 0.6292, 0.25], ["C", "8d", 0.2448, 0.117, 0.58], ["N", "8d", 0.1176, 0.1295, 0.5896], ["N", "8d", 0.1256, 0.3985, 0.0685]]}}, "notes_on_the_results": {"notes": ["Through its 6 N, Li shares edges with 2 Li and 4 In. Through its 6 N, In shares edges with 4 Li and 2 In. That count leaves out C.", "The formation energy is relative to bcc Li, tetragonal In, graphite and N₂ molecules.", "The relaxed crystal is itself among the listed phases, one from the Materials Project, and the Materials Project or the COD lists a sample in its space group.", "No moments survive from a start with parallel spins.", "The band gap is direct, at a point near k = (0, 0, 0.39). Here k is in the reciprocal axes of the conventional cell."]}, "run_times": {"relaxation_and_ground_state": ["The learned potential PET-MAD, first guess at the structure, which DFT may not use (32 atoms): 13 s on 4 vCPUs (AMD EPYC).", "r²SCAN single point (32 atoms, 24 k-points, spin-polarised): 24 s on 4 vCPUs (AMD EPYC).", "r²SCAN single point (32 atoms, 96 k-points): 10 s on 16 vCPUs (AMD EPYC).", "r²SCAN relaxation (32 atoms, 24 k-points, 6 steps): 10 s on 16 vCPUs (AMD EPYC).", "r²SCAN single point with band energies, 2 runs (32 atoms, 24 k-points): 9 s (bands at 31 k-points) and 13 s (bands at 53 k-points) on 16 vCPUs (AMD EPYC).", "r²SCAN single point with band energies (32 atoms, 24 k-points, bands at 6 k-points): 14 s on 4 vCPUs (AMD EPYC).", "Together these used 15 vCPU-minutes."]}}